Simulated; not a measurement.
{"formula": "ErNiSb", "space_group": "F-43m", "property": "piezoelectric response", "method": {"name": "r²SCAN, from the Berry phases and stresses of strained cells, the Born charges and the vibrations at Γ, at 0 K", "program": "our DFT code", "known_error": "In our tests of r²SCAN on three crystals like wurtzite, d₃₃ was 2 to 20% from the measured one, and a soft crystal's coefficients, or those whose electrons' and atoms' parts largely cancel, can be much further off; none of those tests used our PAW files with 4f in the core."}, "notes": ["The coefficients are the independent ones of one domain, in Voigt's notation, with x along a and y in the plane of a and b. e is for a held strain, and d for a free crystal. Both change sign in the inverted crystal.", "The values leave out spin–orbit coupling.", "The remaining notes are on the crystal's structure and ground state.", "Er is calculated as trivalent, with its 4f electrons held in the core, so their moment and levels are left out. Its PAW file is pslibrary's, regenerated with an added f projector that was set by agreement with VASP.", "The ground state's values with spin–orbit coupling are our DFT code's without it, plus the changes that VASP finds in r²SCAN, since our DFT code can't add it with our PAW files that hold 4f electrons in the core."], "caution": "Some of these results are doubtful; see the notes after them.", "structure": {"cell": {"a": 6.268}, "sites": [["Er", "4a", 0, 0, 0], ["Ni", "4c", 0.25, 0.25, 0.25], ["Sb", "4b", 0.5, 0.5, 0.5]], "relaxed_in": "r²SCAN", "starting_structure": "a measured one from the Crystallography Open Database"}, "values": {"largest_longitudinal_e_C_per_m2": 0.38, "largest_longitudinal_d_pC_per_N": 3.3, "largest_shear_d_pC_per_N": 5.7, "size_of_hydrostatic_d_pC_per_N": 0.0, "largest_longitudinal_g_mV_m_per_N": 18.7, "largest_thickness_coupling_k2_percent": 0.5, "largest_shear_thickness_coupling_k2_percent": 1.1, "largest_clamped_film_e31f_C_per_m2": 0.39, "largest_harvesting_figure_GPa": 0.87, "e_C_per_m2": {"e14": 0.33}, "d_pC_per_N": {"d14": 5.7}, "elastic_constants_GPa": {"C11": 214, "C12": 48.6, "C44": 57.4}}, "ground_state": {"method": "r²SCAN", "program": "our DFT code", "energy_above_hull_meV_per_atom": 0, "magnetic_order_without_4f_moments": "none"}, "notes_on_the_results": {"notes": ["The longitudinal e is largest in size along [111], at +0.38 C/m². Of that, +0.01 comes from the electrons with the atoms held, and +0.37 from the atoms' shifts, to which the vibration at 180 cm⁻¹ (83% Ni, by kinetic energy) gives +0.26.", "A plate's most nearly longitudinal thickness vibration has a coupling k² of up to 0.5%, with the plate's normal along [111]. Along it, the static permittivity with the cell held is 19.6, and the stiffness against stretching is 180 GPa. A shear thickness vibration's k² is up to 1.1%, with the normal along [110]. Its motion is along (x, y, z) = (0.00, 0.00, 1.00), with an e of 0.33 C/m² in size and a stiffness at zero field of 57.4 GPa. The static permittivity along that normal is 19.6.", "In a film that its substrate holds in the plane, the transverse coefficient e₃₁,f, which is the charge on its faces for a stretch in the plane, is up to 0.39 C/m² in size, with the film's normal along (x, y, z) = (0.39, 0.39, 0.83). With that normal, e₃₁,f is −0.39 C/m² for a stretch along (x, y, z) = (0.71, −0.71, 0.00), against −0.08 for one across that. Of the −0.39, −0.01 comes from the electrons with the atoms held, and −0.38 from the atoms' shifts, to which the vibration at 180 cm⁻¹ (83% Ni, by kinetic energy) gives −0.27. The harvesting figure e₃₁,f²/ε is up to 0.87 GPa, with the normal along (x, y, z) = (0.39, 0.39, 0.83), where the film's relative permittivity is 19.7.", "In size, the largest longitudinal d is 3.3 pC/N, along [111]. The largest voltage coefficient g of a plate with electrodes on its faces, which is d over the free crystal's permittivity, both along its normal, is 18.7 mV m/N, along [111]. The largest shear coefficient of any cut is 5.7 pC/N in size, with the field along [001], and the shear in the plane normal to the field. The crystal isn't polar, so an equal pressure on all sides gives no polarisation.", "A run warned that its k-mesh is coarse for the Berry phase, since the states at two neighbouring points overlap by only 0.75. So e and the figures that follow from it may be off, by an amount that we haven't tested.", "The remaining notes are on the crystal's structure and ground state.", "Without spin–orbit coupling, a narrow gap in r²SCAN of a compound of Sb, Te, Hg or Tl can be too wide as well as too narrow."]}, "run_times": {"this_property": ["Our DFT code, r²SCAN DFPT Γ-point phonons, permittivity and Born charges with their ground state (3 atoms, 7×7×7 k-mesh, 10×10×10 non-uniform k-mesh for the field's response in a reduced basis): 1.9 min on 4 vCPUs (AMD EPYC).", "Our DFT code, r²SCAN single point with Berry-phase polarisation, 3 runs (3 atoms, 8×8×8 k-mesh): 6 to 11 s each on 4 vCPUs (AMD EPYC), summing to 27 s.", "Together these used 9.4 vCPU-minutes."]}}